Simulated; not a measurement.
{"formula": "Ba2MgHfS5", "space_group": "Cmc2_1", "property": "piezoelectric response", "method": {"name": "r²SCAN+rVV10, from the Berry phases and stresses of strained cells, the Born charges and the vibrations at Γ, at 0 K, with the response to a field in r²SCAN", "program": "dft", "known_error": "In our tests of r²SCAN on three crystals like wurtzite, d₃₃ was 2 to 20% from the measured one, and a soft crystal's coefficients, or those whose electrons' and atoms' parts largely cancel, can be much further off."}, "notes": ["The coefficients are the independent ones of one domain, in Voigt's notation, with x along a and y in the plane of a and b. e is for a held strain, and d for a free crystal. Both change sign in the inverted crystal.", "The values leave out spin–orbit coupling.", "The remaining notes are on the crystal's structure and ground state.", "The gap in r²SCAN+rVV10 is typically 20 to 30% too narrow, by our tests."], "structure": {"cell": {"a": 3.996, "b": 17.667, "c": 12.826}, "sites": [["Ba", "4a", 0, 0.1072, 0], ["Ba", "4a", 0, 0.1305, 0.3771], ["Mg", "4a", 0, 0.4444, 0.2342], ["Hf", "4a", 0, 0.2119, 0.6662], ["S", "4a", 0, 0.0661, 0.6308], ["S", "4a", 0, 0.2826, 0.0362], ["S", "4a", 0, 0.3067, 0.2998], ["S", "4a", 0, 0.3502, 0.6836], ["S", "4a", 0, 0.5017, 0.4003]], "relaxed_in": "r²SCAN+rVV10", "starting_structure": "a calculated one from the Alexandria database"}, "values": {"largest_longitudinal_e_C_per_m2": 0.55, "largest_longitudinal_d_pC_per_N": 11.2, "largest_shear_d_pC_per_N": 11.0, "size_of_hydrostatic_d_pC_per_N": 5.4, "largest_longitudinal_g_mV_m_per_N": 92.6, "largest_thickness_coupling_k2_percent": 3.8, "largest_shear_thickness_coupling_k2_percent": 1.5, "largest_clamped_film_e31f_C_per_m2": 0.38, "largest_harvesting_figure_GPa": 1.2, "e_C_per_m2": {"e15": 0.16, "e24": 0.05, "e31": -0.09, "e32": 0.19, "e33": 0.55}, "d_pC_per_N": {"d15": 5.1, "d24": 1.9, "d31": -4.1, "d32": -1.7, "d33": 11.2}, "elastic_constants_GPa": {"C11": 107, "C12": 27.7, "C13": 35.7, "C22": 64.6, "C23": 36.7, "C33": 68.0, "C44": 27.8, "C55": 31.1, "C66": 32.7}}, "ground_state": {"method": "r²SCAN+rVV10", "program": "dft", "energy_above_hull_meV_per_atom": 55, "magnetic_order": "none"}, "notes_on_the_results": {"notes": ["The longitudinal e is largest in size along c, at +0.55 C/m². Of that, −0.03 comes from the electrons with the atoms held, and +0.58 from the atoms' shifts.", "A plate's most nearly longitudinal thickness vibration has a coupling k² of up to 3.8%, with the plate's normal along c. Along it, the static permittivity with the cell held is 12.9, and the stiffness against stretching is 68 GPa. A shear thickness vibration's k² is up to 1.5%, with the normal along (x, y, z) = (0.48, 0.00, 0.88). Its motion is along (x, y, z) = (0.78, 0.00, −0.63), with an e of 0.27 C/m² in size and a stiffness at zero field of 25.4 GPa. The static permittivity along that normal is 20.6.", "In a film that its substrate holds in the plane, the transverse coefficient e₃₁,f, which is the charge on its faces for a stretch in the plane, is up to 0.38 C/m² in size, with the film's normal along c. With that normal, e₃₁,f is −0.38 C/m² for a stretch along (x, y, z) = (1.00, 0.00, 0.00), against −0.11 for one across that. Of the −0.38, +0.13 comes from the electrons with the atoms held, and −0.51 from the atoms' shifts. The harvesting figure e₃₁,f²/ε is up to 1.2 GPa, with the normal along c, where the film's relative permittivity is 13.5.", "In size, the largest longitudinal d is 11.2 pC/N, along c. The largest voltage coefficient g of a plate with electrodes on its faces, which is d over the free crystal's permittivity, both along its normal, is 92.6 mV m/N, along c. The largest shear coefficient of any cut is 11.0 pC/N in size, with the field along (x, y, z) = (0.65, 0.00, 0.76), and the shear in a plane that contains the field. The hydrostatic coefficient, which is the polarisation that an equal pressure on all sides gives, is 5.4 pC/N in size. For a field along the polar axis, in whichever sense gives the larger result, the least of the three principal strain coefficients is −4.1 pC/N."]}, "run_times": {"this_property": ["r²SCAN+rVV10 finite-difference Γ-point phonons with their ground state (18 atoms, 40 k-points): 4.3 min on 16 vCPUs (Intel Xeon).", "r²SCAN DFPT permittivity and Born charges with their ground state (18 atoms, 40 k-points, further k-points of its own for the field's response): 2.3 min on 16 vCPUs (Intel Xeon).", "r²SCAN+rVV10 single point with Berry-phase polarisation, 7 runs (18 atoms, 243 k-points): 16 to 86 s each on 16 vCPUs, summing to 6.0 min.", "Together these used 3.4 vCPU-hours."]}}